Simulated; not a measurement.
{"formula": "SrCuAs", "space_group": "I4_1md", "property": "spin–orbit splittings at the band edges", "method": {"name": "r²SCAN with spin–orbit coupling", "program": "dft", "known_error": "In our tests on 11 semiconductors with no atom heavier than tellurium, r²SCAN's split-off energies were typically 5% under the measured ones (in Carrier and Wei, arXiv:cond-mat/0403409), while its gaps are usually too narrow, and its spin splittings have had only one test against measurement (Sakano et al., arXiv:1205.3005)."}, "notes": ["The bands, and so the gap, were made self-consistent with spin–orbit coupling, with no atom moved.", "Coordinates of k are in the reciprocal axes of the conventional cell."], "caution": "Some of these results are doubtful; see the notes after them.", "values": {"r²SCAN_gap_without_the_coupling_eV": 0.2, "r²SCAN_gap_with_the_coupling_eV": 0.18, "valence_top_at": "near k = (0.4, 0, 0.98)", "conduction_bottom_at": "near k = (0.49, 0.49, 0.01)", "valence_spin_splitting_meV": 16, "conduction_spin_splitting_meV": 5, "conduction_spin_splitting_coefficient_α_eV_Å": 0.19}, "structure": {"cell": {"a": 4.278, "c": 14.64}, "sites": [["Sr", "4a", 0, 0, 0], ["Cu", "4a", 0, 0, 0.4156], ["As", "4a", 0, 0, 0.5833]], "relaxed_in": "r²SCAN", "starting_structure": "a calculated one from the Alexandria database"}, "ground_state": {"method": "r²SCAN", "program": "dft", "energy_above_hull_meV_per_atom": 53, "magnetic_order": "none"}, "notes_on_the_results": {"notes": ["r²SCAN's gap with the coupling, 0.18 eV, is well under HSE06's with spin–orbit coupling, 0.59, which can make the spin splittings many times too large.", "Without the coupling, neither edge is a threefold level that lies clear of the other bands, so no split-off energy is given.", "Spins at the valence edge: the band's two branches lie 16 meV apart. The edge is a valley away from the k-points at which time reversal makes them meet, so it has no linear coefficient.", "Spins at the conduction edge: the band's two branches lie 4.8 meV apart. The edge lies 0.014 Å⁻¹ from the zone-boundary point k = (0.5, 0.5, 0), where time reversal makes them meet, and 1.1 meV lower than the band there. Near that point they part by 2αk, with a linear coefficient α of 0.19 eV Å along [1 1 0] and next to nothing across it. The spins keep mostly to one axis, along [1 −1 0]. Their component along it makes up 100% of their squared length, with each direction of k weighted by its splitting squared. The points that are equivalent to it, or nearly, have other axes, and over them all the share is 50%. Rashba's pattern makes up 50% of the spins' squared length, with the same weights.", "The remaining notes are on the crystal's structure and ground state.", "The crystal lies 53 meV per atom above another structure of this formula, one from the Materials Project in space group P6_3/mmc.", "In r²SCAN, a gap as narrow as this crystal's is often half the real one, or less."]}, "run_times": {"this_property": ["r²SCAN+SOC single point with band energies (6 atoms, 147 k-points, with a search for the band edges over many further k-points): 16 s on 16 vCPUs (Intel Xeon)."]}}